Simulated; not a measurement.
{"formula": "Co2SiO4", "space_group": "Imma", "property": "a calculation that gave no result", "of": {"calculation": "magnetocrystalline anisotropy", "settings": {"functional": "r2SCAN", "self-consistent": false}}, "method": {"name": "magnetocrystalline anisotropy, for the crystal as relaxed in r²SCAN+U (U = 2.3 eV on Co)", "program": "dft"}, "notes": ["The remaining notes are on the crystal's structure and ground state.", "The measured crystal that matches it was made under high pressure, and may be only metastable at normal pressure.", "A real form can lie above another if it is made at high pressure or temperature. DFT can also misrank two forms, as r²SCAN puts rutile above anatase, and hcp Co above bcc.", "In our tests on oxides, the gap in r²SCAN with a U missed measured ones by 0.5 eV on average, and was about as often too wide as too narrow.", "r²SCAN+U can choose the wrong magnetic order, or give one to a crystal that really has none."], "caution": "The crystal's structure or ground state is in some doubt; see the notes after the results.", "structure": {"cell": {"a": 5.762, "b": 11.542, "c": 8.33}, "sites": [["Co", "4a", 0, 0, 0], ["Co", "4e", 0, 0.25, 0.0274], ["Co", "8g", 0.25, 0.624, 0.25], ["Si", "8h", 0, 0.1214, 0.3837], ["O", "4e", 0, 0.25, 0.2854], ["O", "4e", 0, 0.25, 0.7813], ["O", "8h", 0, 0.014, 0.2562], ["O", "16j", 0.2353, 0.1229, 0.4934]], "relaxed_in": "r²SCAN+U (U = 2.3 eV on Co)", "starting_structure": "a measured one from the Crystallography Open Database"}, "ground_state": {"method": "r²SCAN+U", "program": "dft", "energy_above_hull_meV_per_atom": 23, "magnetic_order": "antiferromagnetic"}, "notes_on_the_results": {"notes": ["The anisotropy is not settled, since the spins' response to spin–orbit coupling comes out unstable. An unstable response may be the method's fault, or the calculated collinear order may be no minimum.", "The remaining notes are on the crystal's structure and ground state.", "The crystal lies 23 meV per atom above another structure of this formula, one from the Materials Project in space group Pnma."]}, "run_times": {"this_calculation": ["r²SCAN single point with force-theorem magnetic anisotropy, stopped by an error, 3 runs (56 atoms, 18 k-points, spin-polarised): 17 to 25 min each on 16 vCPUs (AMD EPYC), summing to 65 min."]}}